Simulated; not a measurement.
{"formula": "ScZrGa4", "space_group": "Imm2", "property": "relaxed structure and formation energy", "method": {"name": "r²SCAN", "program": "dft", "known_error": "On alloys and other crystals with few anions or none in our tests, it missed measured formation enthalpies by 0.05 eV per atom and volumes by 1.5% on average. Its competing phases and elements may have used any of our builds. Put on one zero, their energies agreed within 0.13 meV per atom in nine of ten, but about one magnetic run in fifty ended in another state."}, "notes": ["A learned potential took the relaxation's first steps, and DFT finished it. No distortion of lower symmetry was looked for, except any that an order of spins or orbitals brings, so the crystal may be unstable against one.", "The hull is built from a list of measured and predicted phases of these elements, in the same method. Most of those were relaxed by a learned potential and then loosely by DFT, which in a few left the potential's cell as it was.", "In our tests the cohesive energies of 22 transition metals missed by 0.4 eV per atom on average, and a compound carries its elements' errors in proportion.", "The states at the Fermi level are averaged over about 0.1 eV.", "A label such as Ga1 counts that element's sites, in the structure's order.", "The formation energy is relative to hcp Sc (ferromagnetic in r²SCAN, unlike the real metal; the moments lower that metal by about 40 meV per Sc atom), ω-Zr (lower in r²SCAN than its usual form) and α-Ga.", "Our list of phases has no other structure of this formula, so none was compared."], "values": {"formation_energy_eV_per_atom": -0.632, "energy_above_hull_meV_per_atom": 1, "cohesive_energy_eV_per_atom": 4.14, "band_gap_eV": 0.0, "states_at_fermi_level_per_eV_per_atom": 0.37, "unenhanced_sommerfeld_coefficient_mJ_per_K2_per_mol_of_atoms": 0.87, "density_g_per_cm3": 6.56, "volume_Å3_per_atom": 17.52, "magnetic_order": "none", "dimensions_of_bonding": 3, "is_polar": true, "nearest_neighbours_Å": {"Ga–Ga": 2.5, "Sc–Ga": 2.88, "Zr–Ga": 2.92}, "neighbours": {"Sc": "10 Ga (4 at 2.88, 2 at 2.95 and 4 at 2.99 Å) and 4 Zr (2 at 3.48 and 2 at 3.52 Å)", "Zr": "10 Ga (4 at 2.92, 2 at 2.95 and 4 at 2.98 Å) and 4 Sc (2 at 3.48 and 2 at 3.52 Å) [2 more Ga at 3.49 Å]", "Ga1": "4 Ga (2 at 2.50, 1 at 2.55 and 1 at 2.71 Å), 2 Sc at 2.88 Å and 3 Zr (1 at 2.95 and 2 at 2.98 Å)", "Ga2": "4 Ga (2 at 2.50, 1 at 2.55 and 1 at 2.62 Å), 2 Zr at 2.92 Å and 3 Sc (1 at 2.95 and 2 at 2.99 Å)"}, "lowest_mixture_of_other_formulas": [{"formula": "ScGa2", "space_group": "Imma", "share_of_atoms": 0.5, "formation_energy_eV_per_atom": -0.624, "structure_is_from": "the Materials Project"}, {"formula": "ZrGa2", "space_group": "Imma", "share_of_atoms": 0.5, "formation_energy_eV_per_atom": -0.642, "structure_is_from": "our own calculations"}], "energy_above_that_mixture_meV_per_atom": 1}, "structure": {"cell": {"a": 4.013, "b": 6.618, "c": 7.917}, "sites": [["Sc", "2a", 0, 0, 0], ["Zr", "2b", 0, 0.5, 0.1352], ["Ga", "4d", 0, 0.2045, 0.4146], ["Ga", "4d", 0, 0.3018, 0.7266]], "relaxed_in": "r²SCAN", "before_relaxation": {"source": "a guess, made by putting other elements into another crystal's structure, and relaxing or resizing it with learned potentials", "space_group": "Imm2", "cell": {"a": 4.052, "b": 6.562, "c": 7.915}, "sites": [["Sc", "2a", 0, 0, 0], ["Zr", "2b", 0, 0.5, 0.1239], ["Ga", "4d", 0, 0.2042, 0.4057], ["Ga", "4d", 0, 0.3004, 0.7205]]}}, "notes_on_the_results": {"notes": ["The ZrGa₂ in the mixture lies 26 meV per atom below a measured form, which is in space group Cmmm (COD 1522709).", "The relaxed crystal is itself among the listed phases, one built by analogy with a form of ScZrB₄.", "No lower state came from starting with parallel or opposed spins."]}, "run_times": {"relaxation_and_ground_state": ["The learned potential PET-MAD, first guess at the structure, which DFT may not use (6 atoms): 9 s on 4 vCPUs (Intel Xeon).", "r²SCAN single point, 7 runs: from 10 s (6 atoms, 360 k-points, light settings) to 35 s (12 atoms, 180 k-points, spin-polarised, light settings) on 4 vCPUs (AMD EPYC), summing to 2.1 min.", "r²SCAN single point, 3 runs (12 atoms, 180 k-points, spin-polarised, light settings): 15 to 17 s each on 16 vCPUs (AMD EPYC), summing to 47 s.", "r²SCAN relaxation (6 atoms, 360 k-points, 5 steps): 23 s on 4 vCPUs (AMD EPYC).", "r²SCAN single point with band energies (6 atoms, 500 k-points, bands at 356 k-points): 11 s on 16 vCPUs (AMD EPYC).", "Together these used 26 vCPU-minutes."]}}